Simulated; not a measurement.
{"formula": "Mo3Al", "space_group": "Pm-3n", "property": "core-level binding energy in X-ray photoemission", "of": {"line": "Al 2p3/2"}, "method": {"name": "HSE06 without the valence electrons' spin–orbit coupling, with a core electron lifted to the Fermi level on one atom in a supercell of 32 atoms, and the valence electrons relaxed (ΔSCF)", "program": "dft", "known_error": "In our tests without moments, this calculation in HSE06 missed 25 measured lines of B to Ti by 0.45 eV on average, mostly on the low side."}, "notes": ["The energies are the calculation's own, with no measured line to set their scale. In the supercell, the DFT code's search for a lower state of the electrons was off. Satellites, vibrations and surfaces are left out."], "values": {"binding_energy_from_the_fermi_level_eV": 71.84, "counted_from": "the Fermi level"}, "structure": {"cell": {"a": 4.946}, "sites": [["Mo", "6c", 0.25, 0, 0.5], ["Al", "2a", 0, 0, 0]], "relaxed_in": "r²SCAN", "starting_structure": "a calculated one from the Materials Project"}, "ground_state": {"method": "r²SCAN", "program": "dft", "energy_above_hull_meV_per_atom": 0, "magnetic_order": "none"}, "notes_on_the_results": {"notes": ["The same calculation in plain r²SCAN gives 73.36 eV. Part of that difference is the core's own, and alike in all of the element's crystals."]}, "run_times": {"this_property": ["HSE06 single point (8 atoms, 256 k-points): 18 s on 16 vCPUs (AMD EPYC).", "HSE06 ΔSCF core-level binding energy from a ground state and a spin-polarised core-hole run (32 atoms, 4×4×4 k-mesh): 8.3 min on 16 vCPUs (Intel Xeon).", "r²SCAN single point (8 atoms, 256 k-points): 6 s on 4 vCPUs (Intel Xeon).", "r²SCAN ΔSCF core-level binding energy from a ground state and a spin-polarised core-hole run (32 atoms, 4×4×4 k-mesh): 34 s on 16 vCPUs (AMD EPYC).", "Together these used 2.4 vCPU-hours."]}}